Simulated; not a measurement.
{"property": "capture of carriers at a defect's level", "host": "4H-SiC", "formula": "SiC", "space_group": "P6_3mc", "defect": "S on a site of C next to an interstitial N", "symbol": "S_C–N_i", "level": "(0/-1)", "lies_on": "the hexagonal site of C", "method": "Every value is calculated by DFT, and not measured, in our plane-wave PAW DFT code. Each is under its method's name: the screened hybrid HSE06; DD-r²SCAN, which is r²SCAN with a share of 1/ε∞ = 0.151 of unscreened exact exchange; the middle-range hybrid HISS; or plain r²SCAN, whose gap is too narrow. The cell has 160 sites, on r²SCAN's lattice, with a shifted 2×2×2 k-mesh and smooth cutoffs centred on 480 eV (HSE06 and HISS) and 510 eV (DD-r²SCAN and r²SCAN). Each charge's start came from a search of many sites, shapes and spins in r²SCAN and HSE06, on an earlier build, or from further HSE06 relaxations that bettered it. HSE06 relaxed those starts. To find two states that a downhill path joins, one charge's structure is then given the other charge and relaxed. Each method relaxed both states at those spins, and followed each along the line through the minima, with closed shells kept unpolarised. Lower electronic states were searched for at both minima's structures, and not at the other points. The points take a looser SCF tolerance than the default, which moved a test's energy by under 0.2 meV. Where the carrier leaves its orbital on the defect, the difference of the two curves is extended as a straight line. Levels have Kumagai and Oba's correction (Phys. Rev. B 89, 195205), and count from that method's own band edges. The ions beyond the cell are added, as a second vibration that a point charge displaces, to the relaxation energies, Huang–Rhys factors, light, barriers and cross-sections. Cross-sections follow Alkauskas, Yan and Van de Walle (Phys. Rev. B 90, 075202), on each method's anharmonic curves. All take HSE06's electron–phonon coupling with the bands within 26 meV of the edge, uncorrected for the cell's charge, and a point charge's Sommerfeld factor at HSE06's harmonic mean mass. That analysis is by our own code. There is no spin–orbit coupling, dispersion term, vibrational entropy or narrowing of the gap by vibrations.", "lab_check": {"result": "This kind missed most of the marks that were set before it was compared with measurements. Only its levels passed. The figures are HSE06's, mostly for Si, Ge and GaN, and no gate oxide or silicon nitride was checked.", "levels": "Passed in HSE06 and DD-r²SCAN, and missed in the other two. 55 of 57 were found, and missed by 0.13 eV on average (10% of the gap), and by up to 0.67. DD-r²SCAN's missed by 0.13, HISS's by 0.18 and r²SCAN's by 0.28. Differences within a host missed by 0.14 eV, which is 90% of their mean size, though those over 0.2 eV had the right sign in 93% of pairs. The only three in oxides (Ga₂O₃ and ZnO) were all about 0.4 eV too shallow (34 to 71% of their depth). HSE06's gaps of GaN and AlN are 8% too narrow, and the other hybrids' 5 to 16% too wide. Oxides' gaps may be further off.", "relaxation_energies": "Missed. 20 were too large by 0.17 eV on average (53% of the measured mean), as an offset and not a factor, and the other hybrids' were larger still. In GaN about 0.07 eV of that comes from how the measured ones are defined. Changes within a host were good to 28%, and those over 0.1 eV had the right sign in 96% of pairs. Ten phonon energies were 37% too low, largely as they leave out the ions beyond the cell.", "light": "Missed. All 16 energies were too low, by 0.45 eV on average (17%; DD-r²SCAN's missed by 12% and HISS's by 11%) and by up to 1.3 in ZnO, though changes over 0.2 eV within a host all had the right sign. Ten widths in GaN were within 11% on average, but their order was unreliable.", "cross_sections": "Missed badly. 30 of 44 got a value. The 16 that release under three times their relaxation energy were off by a median factor of 10, and by up to 10⁵. The other 14 were off by a median factor of about 6,000, and by up to 10¹⁰ or more, nearly all too low, as were all 7 at attractive centres.", "barriers": "Missed. The cross-sections' own had a value for only 11, which missed by 0.02 eV on average, or as much as their size. Of the 16 classical barriers on the curves, 8 were under 0.1 eV, and the rest were 0.12 to 2.3 eV. So a high barrier or a small cross-section here doesn't show that the real capture is slow."}, "known_error": "A random sample, of 69 levels of 25 defects, was repeated in HSE06 in a cell about twice as large, at one k-point. In gaps over 2 eV the levels moved by 0.3% of the gap on average, the relaxation energies by 1.5% of their mean and the barriers by 5% of theirs. In narrower gaps those were 1.3%, 7% and 27%, the last mostly in a few cases. Cross-sections typically moved under twofold, but at worst by over 10⁵ (in Ge). By the later, fuller set of those repeats, about one in nine distances between the minima, and one in seven Huang–Rhys factors, moved by 10% or more. Searching 26 crossings in all coordinates changed their barriers by about 20% of their mean, and lowered 5 by over 0.1 eV. In a small cell, VASP's HSE06 repeated 172 sums of the two relaxation energies to 0.3% of their mean in the wider gaps, and to 0.5% in the narrower. In one more it ended in another electronic state, and was 55% higher. A barrier that rests on an extended curve is rough. Searching 61 defects again, with three times the random moves, found a lower state at 7 of their 183 stable charges (4%).", "definitions": "Q is the mass-weighted distance along the straight line from the higher charge's minimum (x = 0) to the lower's (x = 1). A charge's relaxation energy is its energy at the other's structure above its own minimum. Its phonon energy is from the cell's curvature along Q about that minimum, and its Huang–Rhys factor counts the phonons in its relaxation. A barrier on the curves is the least classical energy at which the two states meet, with the carrier at its band's edge. Tunnelling or a crossing off the line can make a real activation energy far lower, and a repulsive centre's field adds to it. Marcus's is (released − λ)²/4λ, for the mean relaxation energy λ, where the two are within twofold. A capture is inverted if it releases more than the final charge's relaxation energy. Light's energies are vertical ones, between the level and that band's edge. They're given where they lie in the gap and both charges keep the carrier on the defect, and don't show that it glows. A width is at half height, for a Gaussian. It takes one vibration along the line for all those in the cell, and so is narrower than they would give wherever soft and stiff ones both take part. A cross-section is for direct capture by many phonons alone, into one final structure, and is the coefficient over √(3kT/m), with the density-of-states mass. It leaves out capture through excited or hydrogen-like states, other vibrations, Auger capture and light, so a real one can be far larger. The carrier is taken to be in its band, though many oxides trap holes by themselves. A host's atom between the sites, with an empty site beside it, has sometimes just swung aside by about 1 Å, with its bonds whole. A small v is a vacancy.", "notes_with_values_in_HSE06_unless_they_name_another_method": ["Some of these results are doubtful; see the notes after them."], "band_gap_eV": {"HSE06": 3.14, "DD-r²SCAN": 3.5, "HISS": 3.68, "r²SCAN": 2.61}, "level_above_valence_band_eV": {"HSE06": 1.5, "DD-r²SCAN": 1.64, "HISS": 1.71, "r²SCAN": 1.19}, "distance_between_the_minima_u½Å": {"HSE06": 1.16, "DD-r²SCAN": 1.16, "HISS": 1.21, "r²SCAN": 1.09}, "longest_move_of_an_atom_Å": {"HSE06": 0.09, "DD-r²SCAN": 0.09, "HISS": 0.1, "r²SCAN": 0.09}, "part_of_each_relaxation_energy_from_ions_beyond_the_cell_eV": 0.09, "states": [{"charge": 0, "net_spin_μB": 1, "structure_in_HSE06": "One S lies 0.30 Å from a 4-fold site of C, with 4 Si at 2.09 to 2.27 Å and 1 N at 2.35 Å. One N lies between the sites, with 4 Si at 1.77 to 1.93 Å and 1 C at 2.25 Å. Those two atoms are 2.35 Å apart.", "relaxation_energy_eV": {"HSE06": 0.54, "DD-r²SCAN": 0.56, "HISS": 0.65, "r²SCAN": 0.46}, "phonon_energy_meV": {"HSE06": 55, "DD-r²SCAN": 56, "HISS": 59, "r²SCAN": 54}, "Huang_Rhys_factor": {"HSE06": 8.9, "DD-r²SCAN": 9.0, "HISS": 10.0, "r²SCAN": 7.7}}, {"charge": -1, "net_spin_μB": 0, "structure_in_HSE06": "One S lies on a 4-fold site of C, with 4 Si at 2.08 to 2.28 Å and 1 N at 2.36 Å. One N lies between the sites, with 4 Si at 1.75 to 1.82 Å. Those two atoms are 2.36 Å apart.", "relaxation_energy_eV": {"HSE06": 0.68, "DD-r²SCAN": 0.7, "HISS": 0.79, "r²SCAN": 0.6}, "phonon_energy_meV": {"HSE06": 62, "DD-r²SCAN": 63, "HISS": 65, "r²SCAN": 62}, "Huang_Rhys_factor": {"HSE06": 10.0, "DD-r²SCAN": 10.0, "HISS": 12.0, "r²SCAN": 9.0}}], "electron_capture": {"reaction": "S_C–N_i(0) + e⁻ → S_C–N_i(-1)", "centre": "neutral", "energy_released_eV": {"HSE06": 1.64, "DD-r²SCAN": 1.86, "HISS": 1.97, "r²SCAN": 1.41}, "barrier_rests_on_an_extended_curve_in": "r²SCAN", "Marcus's_barrier_eV": {"HSE06": 0.43, "DD-r²SCAN": 0.6, "HISS": 0.54, "r²SCAN": 0.37}, "emitted_light_eV": {"HSE06": 0.96, "DD-r²SCAN": 1.16, "HISS": 1.18, "r²SCAN": 0.81}, "its_width_at_0_K_eV": {"HSE06": 0.51, "DD-r²SCAN": 0.52, "HISS": 0.56, "r²SCAN": 0.48}, "absorbed_light_that_frees_the_carrier_eV": {"HSE06": 2.18, "DD-r²SCAN": 2.41, "HISS": 2.62, "r²SCAN": 1.88}, "direct_multiphonon_cross_section_at_300_K_cm²": {"HSE06": 1.7e-18, "DD-r²SCAN": 1.8e-19, "HISS": 3e-19, "r²SCAN": 4.7e-18}, "its_range_among_the_hybrids_in_decades": 1.0, "in_HSE06": {"coupling_eV_per_u½Å": 0.016, "coupling_taken_at": "S_C–N_i(-1)", "Sommerfeld_factor_at_300_K": 1.0, "coefficient_at_300_K_cm³_per_s": 3.3e-11, "cross_section_cm²": {"150 K": 1.2e-18, "450 K": 3.2e-18}, "its_activation_energy_near_300_K_eV": 0.03}}, "hole_capture": {"reaction": "S_C–N_i(-1) + h⁺ → S_C–N_i(0)", "centre": "attractive", "energy_released_eV": {"HSE06": 1.5, "DD-r²SCAN": 1.64, "HISS": 1.71, "r²SCAN": 1.19}, "barrier_rests_on_an_extended_curve_in": "HSE06, DD-r²SCAN, HISS and r²SCAN", "barrier_on_the_curves_eV": {"HSE06": "0.7 to 1.1, by where the extension begins", "DD-r²SCAN": "0.8 to 1.5, by where the extension begins", "HISS": "0.7 to 1.3, by where the extension begins", "r²SCAN": "0.4 to 0.7, by where the extension begins"}, "Marcus's_barrier_eV": {"HSE06": 0.32, "DD-r²SCAN": 0.41, "HISS": 0.34, "r²SCAN": 0.21}, "emitted_light_eV": {"HSE06": 0.96, "DD-r²SCAN": 1.09, "HISS": 1.06, "r²SCAN": 0.73}, "its_width_at_0_K_eV": {"HSE06": 0.39, "DD-r²SCAN": 0.39, "HISS": 0.42, "r²SCAN": 0.37}, "absorbed_light_that_frees_the_carrier_eV": {"HSE06": 2.19, "DD-r²SCAN": 2.34, "HISS": 2.5, "r²SCAN": 1.79}, "no_cross_section": "The curves give none."}, "agreement_between_methods": {"the_level_lies": {"in the gap's lower half": "HSE06, DD-r²SCAN, HISS and r²SCAN"}, "the_electron's_capture_is": {"inverted": "HSE06, DD-r²SCAN, HISS and r²SCAN"}, "the_hole's_capture_is": {"inverted": "HSE06, DD-r²SCAN, HISS and r²SCAN"}, "range_of_λ_among_the_hybrids_as_percent_of_its_mean": 17}, "atoms_in_HSE06": {"orbital_that_takes_the_carrier": "By Löwdin's projections at x = 0.5 and one k-point, which can make like atoms differ, it has 38% on N1 (mostly p), 15% on C1 (mostly p) and 12% on C2 (mostly p), and 5% on the half of the atoms that is furthest from the defect.", "bonds_and_near_distances_that_change_most_Å_from_0_to_-1": ["Si4–N1 1.926 → 1.820", "Si3–N1 1.844 → 1.777", "Si4–C7 1.955 → 2.020", "Si3–C6 1.955 → 2.002", "Si7–C1 1.843 → 1.800", "Si8–C2 1.850 → 1.811"], "columns": "atom | place at x = 0, in Å from the defect's middle | move to x = 1, in Å | moments at x = 0 and 1, in μB | Bader charges likewise", "nearest_atoms": ["S1 | 0.01 0.93 -0.72 | 0.00 -0.02 0.01 | 0.00 0.00 | -1.60 -1.61", "N1 | -0.01 -0.93 0.72 | 0.01 -0.03 0.00 | 0.38 0.00 | -2.04 -2.42", "Si1 | -1.61 -0.38 0.19 | 0.02 -0.01 0.07 | 0.03 0.00 | 2.90 2.90", "Si2 | 1.61 -0.32 0.28 | -0.01 -0.07 -0.01 | 0.03 0.00 | 2.90 2.90", "Si3 | 0.06 -1.11 2.56 | -0.05 0.05 -0.06 | 0.04 0.00 | 2.88 2.89", "Si4 | -0.03 -2.77 0.17 | 0.04 0.09 -0.01 | 0.03 0.00 | 2.88 2.89", "Si5 | 0.01 0.75 -2.80 | 0.00 -0.01 0.01 | 0.00 0.00 | 2.86 2.85", "Si6 | 0.01 2.81 0.19 | 0.00 -0.02 0.00 | 0.00 0.00 | 2.86 2.86", "C1 | -1.62 -0.16 2.09 | -0.07 0.02 0.06 | 0.15 0.00 | -2.67 -2.85", "C2 | 1.61 -2.01 -0.56 | 0.07 -0.04 -0.04 | 0.12 0.00 | -2.71 -2.84", "C3 | 1.71 -0.15 2.16 | 0.01 0.01 0.00 | 0.02 0.00 | -2.83 -2.84", "C4 | -1.66 -2.08 -0.60 | -0.01 0.01 0.00 | 0.02 0.00 | -2.82 -2.83", "C5 | 0.02 -2.97 2.08 | -0.01 0.01 0.00 | 0.00 0.00 | -2.85 -2.84", "Si7 | -3.11 -1.10 2.65 | -0.03 0.01 0.02 | 0.03 0.00 | 2.87 2.88", "Si8 | 3.11 -2.86 0.12 | 0.02 -0.02 -0.02 | 0.02 0.00 | 2.88 2.89", "C6 | 0.02 -1.07 4.51 | -0.01 0.01 -0.01 | 0.01 0.00 | -2.84 -2.84", "C7 | 0.01 -4.61 -0.51 | 0.01 0.01 0.00 | 0.01 0.00 | -2.83 -2.82"]}, "curves_in_HSE06": {"columns": "x | Q in u½Å | the cell's energy in eV above its own minimum, of S_C–N_i(0) | of S_C–N_i(-1). Brackets mark a point that the curve leaves out, as one charge's electrons are changing their state there or before it, and a dash one that wasn't obtained.", "points": ["-2.31 | -2.70 | 2.576 | (4.734)", "-1.68 | -1.96 | 1.390 | (3.593)", "-1.09 | -1.27 | 0.598 | 2.380", "-0.54 | -0.62 | 0.144 | 1.346", "0.00 | 0.00 | 0.000 | 0.594", "0.25 | 0.29 | 0.031 | 0.340", "0.50 | 0.58 | 0.121 | 0.153", "0.75 | 0.87 | 0.265 | 0.039", "1.00 | 1.16 | 0.454 | 0.000", "1.48 | 1.72 | 0.908 | 0.147", "1.96 | 2.28 | (1.536) | 0.610", "2.44 | 2.84 | – | 1.410", "2.93 | 3.41 | – | 2.611"]}, "host_crystal": {"primitive_cell_Å": ["3.0779 0.0000 0.0000", "-1.5390 2.6655 0.0000", "0.0000 0.0000 10.0772"], "supercell_matrix": [[0, 4, 0], [2, -1, -1], [-5, -2, 0]], "nearest_image_Å": 12.3, "means_over_directions_in_r²SCAN": {"optical_permittivity": 6.64, "static_permittivity": 10.0, "mean_longitudinal_optical_phonon_meV": 121}, "masses_of_one_band_and_valley_in_HSE06": {"electron": {"density_of_states": 0.35, "harmonic_mean": 0.34}, "hole": {"density_of_states": 1.6, "harmonic_mean": 0.68}}}, "notes_on_the_results": {"notes_with_values_in_HSE06_unless_they_name_another_method": ["This S_C–N_i(0) lies 1.30 eV above the lowest that was found at that charge, and so is metastable. The level between the two charges' lowest states is at 2.80 eV from the valence band's edge.", "S_C–N_i(0) is never the lowest charge (a negative U), by at least 0.71 eV: +1 and -1 are equal at 3.51 eV from the valence band's edge, though their lowest states and its own aren't all on one kind of site."]}, "run_times": ["HSE06 relaxation and search for lower electronic states in our DFT code, 4 runs (161 atoms): 26 to 47 s each on one H100.", "HSE06 in our DFT code: both charges' relaxations, the points of both curves, and the searches for lower electronic states (161 atoms): 222 s on one H100.", "HSE06 relaxation of the perfect supercell, and band edges in the primitive cell, in our DFT code (160 atoms): 14 s on one H200.", "HSE06 electron–phonon couplings with the band edges in our DFT code (161 atoms): 153 s on one H100.", "DD-r²SCAN in our DFT code: both charges' relaxations, the points of both curves, and the searches for lower electronic states (161 atoms): 333 s on one H100.", "DD-r²SCAN relaxation of the perfect supercell, and band edges in the primitive cell, in our DFT code (160 atoms): 15 s on one H200.", "HISS in our DFT code: both charges' relaxations, the points of both curves, and the searches for lower electronic states (161 atoms): 327 s on one H100.", "HISS relaxation of the perfect supercell, and band edges in the primitive cell, in our DFT code (160 atoms): 38 s on one H200.", "r²SCAN in our DFT code: both charges' relaxations, the points of both curves, and the searches for lower electronic states (161 atoms): 1,295 s on 32 vCPUs (AMD EPYC 9755).", "r²SCAN relaxation of the perfect supercell, and band edges in the primitive cell, in our DFT code (160 atoms): 17 s on 32 vCPUs (AMD EPYC)."]}